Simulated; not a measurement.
{"material": "amorphous Zr₅₉Nb₁₁Te₃₀ oxide", "family": "optical oxide films and glasses", "design": {"base": "Zr", "second": "Te", "second_percent": 30, "third": "Nb", "third_percent": 11, "fourth": null, "fourth_percent": 0}, "nominal_atomic_percent": {"Nb": 3.6, "O": 67.27, "Te": 9.82, "Zr": 19.31}, "method": "One cell of this glass, which learned potentials quenched from the melt and DFT then relaxed. One cell's values scatter about the glass's. Springs kept the hot anions from pairing. So fast a quench leaves more disorder than a real glass has, and the composition may really crystallise or unmix. VASP then calculated the cells in r²SCAN+rVV10 at one k-point, without spin. A cell counts as relaxed if no force is over 0.15 eV/Å. A learned potential proposes how the ions follow a strain or a field, and directions in which it slides are pinned. That can leave one cell's modulus a fifth too high. The moduli are Voigt's averages, an upper bound. Neighbours are counted within 1.32 times the cation's usual distance to its three nearest anions, and their means are over the cations. The mean bond length averages each kind of bond's median. The formation energy is from the elements' crystals and molecules, whose runs had their own cutoff and k-meshes, with no correction. The electrons' responses are plain r²SCAN's. The spectrum is of independent electrons on a finer mesh, with the empty bands raised by HSE06's shift. Tauc's line is fitted where α is 30,000 to 200,000 per cm, and no gap is given where it ends well below the cells' lowest transitions. The index is at 633 nm, from ε∞ in a finite field, with that spectrum's dispersion.", "check_against_measurements": {"summary": "Against measurements on dense films and bulk glasses of oxides and oxynitrides, this method's mean error, and its root-mean-square error in a change, were: density 1% low and 5% (45 cases); Young's modulus 18% low and 21% (29 cases); index 1% high and 3% (34 cases); dielectric constant κ 3% low and 37% (76 cases); Tauc gap 13% low and 23% (31 cases, and 1 with no value). Over amorphous materials of all sorts, they were 1% high and 2% for 50 bond lengths, and 1% high and 13% for 53 coordination numbers. No formation energy or thermal conductivity was compared.", "properties": {"density": {"bar": "met", "least_change_taken_as_resolved": "12%"}, "Young's modulus": {"bar": "missed, with an error in a change of 21% (23% among films), against a bar of 11% and 64% for predicting no change", "least_change_taken_as_resolved": "26%"}, "refractive index": {"bar": "missed, with an error in a change of 4.1% among films, against a bar of 3.5% and 19% for predicting no change", "least_change_taken_as_resolved": "7%"}, "dielectric constant κ": {"bar": "missed, with an error in a change of 37% (45% among films), against a bar of 15% and 90% for predicting no change", "least_change_taken_as_resolved": "57%"}, "Tauc gap": {"bar": "missed, with an error in a change of 23%, against a bar of 9% and 39% for predicting no change", "least_change_taken_as_resolved": "26%"}, "mean bond length": {"bar": "missed, with an error in a change of 2.7% among films, against a bar of 2% and 22% for predicting no change", "least_change_taken_as_resolved": "4%"}, "mean coordination number": {"bar": "missed, with an error in a change of 13% (15% among films), against a bar of 10% and 69% for predicting no change", "least_change_taken_as_resolved": "17%"}}}, "known_limit": "In the comparison with measurements, five of nine films with much La or Zr had a calculated κ of 1.6 to 1.8 times the measured one, though two of LaLuO₃ had a third too little. So a rise in κ that comes from adding either may not be real.", "atoms_in_the_cell": {"Nb": 2, "O": 65, "Te": 10, "Zr": 20}, "density_g_per_cm3": 5.469, "youngs_modulus_gpa": 102.282, "mean_coordination": 5.594, "mean_bond_length_angstrom": 2.088, "formation_energy_ev_per_atom": -2.833, "static_dielectric_constant": 19.032, "refractive_index": 2.181, "tauc_gap_ev": 4.051, "bulk_modulus_gpa": 76.973, "shear_modulus_gpa": 40.0, "electronic_dielectric_constant": 4.551, "hse06_gap_between_levels_at_gamma_ev": 4.444, "failures": [], "structure_from_the_learned_potential": {"cubic_cell_side_angstrom": 10.963, "positions_angstrom": {"Nb": [[10.596, 4.295, 10.507], [2.77, 5.753, 6.927]], "O": [[0.771, 2.804, 9.583], [6.801, 4.806, 3.888], [10.134, 9.728, 9.968], [1.951, 10.093, 9.898], [5.821, 4.517, 1.283], [5.181, 3.128, 5.81], [6.407, 0.763, 5.291], [3.574, 7.735, 10.601], [0.527, 4.309, 3.809], [10.603, 2.614, 0.988], [7.547, 9.243, 10.632], [10.53, 9.705, 6.044], [8.825, 3.013, 3.197], [8.598, 6.337, 8.268], [3.755, 5.083, 0.052], [7.794, 9.877, 6.433], [2.497, 5.037, 8.708], [1.856, 1.118, 7.691], [2.279, 2.081, 2.179], [0.844, 6.066, 6.688], [4.412, 0.605, 7.215], [7.993, 2.949, 0.723], [2.781, 4.172, 6.041], [4.303, 10.438, 10.771], [0.914, 7.83, 0.283], [1.323, 1.818, 5.159], [9.512, 8.604, 1.561], [6.638, 6.266, 6.07], [0.107, 3.274, 6.946], [5.858, 6.795, 10.086], [3.239, 1.982, 10.86], [1.444, 10.632, 1.625], [7.906, 8.091, 3.928], [9.221, 4.458, 5.704], [7.126, 6.606, 1.601], [9.308, 3.726, 9.027], [4.966, 6.814, 3.449], [0.084, 5.726, 9.361], [4.104, 9.225, 8.205], [1.802, 9.509, 4.518], [9.717, 7.099, 6.012], [2.801, 7.311, 5.654], [6.995, 10.442, 2.727], [6.551, 4.478, 8.874], [10.674, 1.215, 3.318], [9.278, 1.282, 5.778], [5.373, 1.823, 2.343], [9.229, 5.717, 3.175], [0.526, 7.2, 3.832], [9.396, 5.156, 0.671], [3.626, 1.06, 4.569], [6.392, 8.472, 8.073], [1.918, 7.576, 8.461], [3.703, 10.148, 2.733], [4.582, 5.818, 7.686], [3.019, 7.667, 2.134], [5.526, 8.54, 1.172], [1.206, 4.789, 0.478], [5.536, 2.551, 10.253], [6.191, 10.803, 9.008], [3.984, 4.263, 3.169], [4.982, 9.443, 5.021], [7.105, 1.981, 7.726], [8.535, 1.003, 10.049], [3.858, 2.768, 8.258]], "Te": [[9.025, 10.42, 5.137], [9.205, 1.667, 1.903], [5.012, 5.19, 4.505], [1.495, 1.39, 0.558], [8.288, 10.313, 9.21], [10.024, 8.012, 10.818], [0.148, 1.793, 8.114], [2.217, 9.419, 8.187], [6.977, 2.491, 5.916], [0.114, 5.746, 2.691]], "Zr": [[10.488, 2.834, 4.837], [7.737, 4.671, 1.946], [3.22, 2.104, 6.28], [5.463, 8.859, 9.983], [3.514, 8.395, 3.974], [4.496, 1.046, 9.329], [8.228, 6.393, 4.9], [4.286, 3.139, 1.485], [2.067, 6.289, 10.261], [5.34, 0.216, 3.509], [7.537, 2.829, 9.621], [6.659, 6.456, 8.102], [10.023, 5.297, 7.391], [5.731, 10.047, 6.805], [7.483, 8.616, 2.051], [1.855, 0.471, 3.681], [2.898, 9.285, 0.883], [4.526, 4.335, 9.22], [0.608, 7.916, 5.634], [5.044, 6.536, 1.1]]}}, "structure_relaxed_by_dft": {"cubic_cell_side_angstrom": 10.952, "positions_angstrom": {"Nb": [[10.576, 4.287, 10.511], [2.77, 5.748, 6.907]], "O": [[0.774, 2.821, 9.56], [6.794, 4.788, 3.882], [10.117, 9.754, 10.01], [1.986, 10.095, 9.871], [5.82, 4.506, 1.266], [5.158, 3.096, 5.797], [6.394, 0.767, 5.296], [3.57, 7.718, 10.571], [0.533, 4.325, 3.798], [10.594, 2.64, 1.007], [7.535, 9.233, 10.616], [10.522, 9.707, 6.065], [8.815, 3.008, 3.185], [8.595, 6.324, 8.269], [3.733, 5.073, 0.073], [7.795, 9.89, 6.434], [2.518, 5.05, 8.711], [1.836, 1.155, 7.702], [2.26, 2.071, 2.152], [0.846, 6.046, 6.683], [4.36, 0.559, 7.234], [8.0, 2.958, 0.721], [2.768, 4.161, 6.037], [4.313, 10.419, 10.74], [0.914, 7.847, 0.275], [1.315, 1.82, 5.162], [9.507, 8.571, 1.554], [6.637, 6.252, 6.058], [0.102, 3.273, 6.948], [5.828, 6.753, 10.058], [3.208, 1.942, 10.835], [1.476, 10.62, 1.611], [7.898, 8.089, 3.916], [9.209, 4.456, 5.7], [7.115, 6.604, 1.589], [9.297, 3.71, 9.018], [4.967, 6.79, 3.437], [0.086, 5.723, 9.353], [4.118, 9.138, 8.185], [1.806, 9.506, 4.513], [9.715, 7.098, 6.015], [2.808, 7.311, 5.658], [6.995, 10.438, 2.721], [6.543, 4.454, 8.819], [10.66, 1.227, 3.307], [9.28, 1.285, 5.781], [5.362, 1.819, 2.345], [9.234, 5.716, 3.176], [0.532, 7.187, 3.858], [9.389, 5.191, 0.673], [3.609, 1.042, 4.566], [6.426, 8.458, 8.066], [1.86, 7.603, 8.432], [3.725, 10.108, 2.721], [4.582, 5.804, 7.64], [3.011, 7.634, 2.12], [5.5, 8.529, 1.167], [1.205, 4.785, 0.475], [5.506, 2.579, 10.279], [6.195, 10.779, 8.99], [3.995, 4.253, 3.15], [4.984, 9.42, 5.015], [7.05, 1.966, 7.728], [8.497, 1.001, 10.04], [3.883, 2.774, 8.246]], "Te": [[9.029, 10.422, 5.153], [9.214, 1.669, 1.901], [5.009, 5.172, 4.478], [1.474, 1.357, 0.546], [8.277, 10.304, 9.206], [10.021, 8.022, 10.796], [0.129, 1.805, 8.12], [2.246, 9.424, 8.165], [6.945, 2.487, 5.927], [0.115, 5.769, 2.696]], "Zr": [[10.48, 2.858, 4.831], [7.728, 4.672, 1.942], [3.204, 2.101, 6.28], [5.46, 8.828, 9.962], [3.515, 8.374, 3.967], [4.498, 1.05, 9.322], [8.225, 6.391, 4.896], [4.27, 3.121, 1.456], [2.051, 6.289, 10.257], [5.335, 0.216, 3.509], [7.517, 2.838, 9.621], [6.656, 6.439, 8.08], [10.018, 5.285, 7.397], [5.726, 10.017, 6.805], [7.476, 8.611, 2.038], [1.843, 0.476, 3.681], [2.919, 9.265, 0.873], [4.518, 4.355, 9.216], [0.611, 7.921, 5.66], [5.026, 6.519, 1.106]]}}, "run_times": ["melt and quench on the learned potential PET-MAD-S 1.6 (with VASP's single points, to correct its pressure), 6 runs (97 to 104 atoms): 9,158 to 13,725 s each on 4 vCPUs (AMD EPYC).", "r²SCAN+rVV10 relaxation in VASP, 6 runs (97 to 104 atoms): 466 to 2,349 s each on 16 vCPUs (AMD EPYC, Intel Xeon).", "r²SCAN response to a field in VASP, 4 runs (97 to 104 atoms): 1,538 to 3,711 s each on 16 vCPUs (AMD EPYC, Intel Xeon).", "r²SCAN+rVV10 force constants in VASP, 4 runs (97 to 104 atoms): 583 to 966 s each on 16 vCPUs (AMD EPYC, Intel Xeon).", "r²SCAN+rVV10 elastic constants in VASP, 5 runs (97 to 104 atoms): 833 to 1,374 s each on 16 vCPUs (AMD EPYC, Intel Xeon).", "HSE06 levels in VASP, 4 runs (97 to 104 atoms): 164 to 685 s each on 16 vCPUs (AMD EPYC, Intel Xeon).", "r²SCAN optical spectrum in VASP, 4 runs (97 to 104 atoms): 694 to 1,645 s each on 16 vCPUs (AMD EPYC).", "r²SCAN+rVV10 elastic constants in VASP, with no result: 1,642 s on 16 vCPUs (AMD EPYC)."]}